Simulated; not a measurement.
{"material": "amorphous Hf₅₂Zr₃₉La₉ oxide", "nominal_atomic_percent": {"Hf": 17.6, "La": 3.05, "O": 66.16, "Zr": 13.2}, "how_its_cells_were_made": "The learned potential PET-MAD-S 1.6 cooled 6 melts of about 100 atoms (starting temperature 4300 to 4500 K) at 94 to 300 K/ps, with its pressure corrected to DFT's, to 45% of their starting temperature, and then to 300 K in a few ps. VASP, in r²SCAN+rVV10 without spin, then relaxed each glass's atoms and volume at 0 K. Springs kept the hot anions from pairing. So fast a quench leaves more disorder than a real glass has, and the composition may really crystallise or unmix.", "cell": "Number 3 of 6. One cell's values scatter about the glass's.", "atoms_in_the_cell": {"Hf": 17, "La": 4, "O": 66, "Zr": 13}, "structure": {"method": "A learned potential's quench, last relaxed in r²SCAN+rVV10 by our DFT code.", "cubic_cell_side_angstrom": 10.81, "positions_angstrom": {"Hf": [[4.15, 7.37, 9.39], [9.17, 10.67, 6.61], [8.37, 3.77, 6.18], [3.76, 1.45, 10.48], [0.61, 9.55, 4.4], [0.78, 2.54, 8.13], [3.71, 9.39, 5.1], [4.78, 10.44, 2.3], [7.07, 8.87, 7.94], [4.5, 7.0, 2.6], [3.43, 1.25, 7.19], [0.39, 6.01, 9.72], [2.1, 4.41, 1.82], [9.58, 0.6, 9.89], [6.57, 1.05, 5.04], [7.02, 1.75, 1.13], [9.76, 3.47, 0.59]], "La": [[4.49, 3.48, 4.1], [1.67, 8.87, 1.0], [7.6, 8.3, 0.48], [7.38, 8.65, 4.18]], "O": [[0.69, 8.05, 3.05], [6.52, 6.96, 7.45], [4.14, 1.47, 2.94], [5.75, 8.68, 9.42], [0.25, 10.02, 10.05], [7.23, 0.64, 3.05], [6.86, 3.04, 4.61], [2.25, 0.85, 8.93], [3.8, 6.86, 7.4], [8.23, 2.3, 10.45], [9.42, 4.96, 9.81], [8.69, 7.74, 2.52], [3.01, 0.05, 1.09], [0.61, 4.8, 0.58], [10.56, 6.98, 4.99], [2.31, 10.7, 4.3], [8.29, 1.61, 6.1], [7.2, 6.04, 10.81], [8.65, 2.62, 2.21], [0.14, 1.61, 4.2], [1.7, 5.07, 5.83], [2.41, 6.5, 2.21], [0.49, 10.51, 2.44], [8.74, 0.07, 0.91], [4.54, 4.4, 6.65], [0.19, 9.52, 6.5], [6.35, 3.47, 1.96], [8.57, 8.58, 6.42], [0.63, 5.06, 3.28], [5.2, 7.92, 4.94], [9.36, 4.14, 4.47], [6.26, 5.95, 2.59], [2.5, 6.04, 9.58], [7.17, 3.87, 7.88], [0.86, 4.56, 8.34], [3.85, 5.91, 4.35], [2.11, 8.23, 5.24], [5.51, 0.49, 0.58], [2.76, 8.81, 9.56], [1.91, 2.29, 6.37], [10.7, 2.32, 9.91], [6.92, 10.27, 6.34], [3.19, 10.1, 6.93], [4.88, 1.35, 8.64], [6.02, 8.74, 2.16], [3.15, 3.22, 8.5], [0.21, 2.18, 1.69], [4.07, 4.72, 1.94], [7.04, 5.46, 5.11], [4.57, 6.92, 0.54], [9.0, 5.05, 1.8], [2.67, 2.65, 0.83], [10.53, 0.73, 7.91], [10.66, 7.34, 0.43], [5.3, 10.37, 4.29], [9.02, 5.59, 7.14], [5.3, 3.0, 10.53], [8.42, 7.69, 9.0], [10.27, 3.18, 6.69], [0.54, 7.58, 8.33], [3.55, 8.85, 2.87], [4.89, 1.75, 5.9], [9.4, 10.26, 4.46], [8.34, 10.4, 8.61], [5.26, 5.29, 9.28], [2.2, 3.18, 3.51]], "Zr": [[7.73, 5.73, 8.87], [1.79, 6.49, 4.31], [7.65, 4.49, 3.24], [5.57, 4.94, 0.6], [0.5, 3.46, 4.9], [1.33, 9.7, 8.38], [10.26, 6.57, 2.23], [1.96, 1.31, 2.58], [5.37, 6.2, 6.02], [5.31, 3.37, 8.45], [2.72, 5.09, 7.65], [9.58, 0.87, 2.79], [10.02, 7.28, 6.8]]}}, "density": {"method": "The volume that VASP's r²SCAN+rVV10 gave after the learned potential's quench.", "known_error": "It was 4% from the measured density (root mean square) in 45 oxide glasses and dense films.", "g_per_cm3": 7.67}, "thermal_conductivity": {"method": "Calculated by the harmonic theory of Allen and Feldman, in r²SCAN+rVV10 without spin, by our plane-wave PAW DFT code. That relaxed the cell's atoms again at its volume, to 0.003 eV/Å, and found its force constants by perturbation theory, at 500 eV and Γ. They were interpolated to 4×4×4 wavevectors, with the long-ranged forces of the Born charges. A mode's diffusivity sums its couplings to the others by the heat flux, and we gave that sum's delta function a Gaussian's standard deviation of 1.1 meV, which is four spacings of the lower half of the modes. The modes have Bose–Einstein statistics, and the structure is frozen at every temperature. Anharmonicity, the long free paths of sound waves, any electrons' heat and a film's interfaces are left out.", "known_error": "It usually reads low, and it failed its check on films. For about 55 bulk oxide glasses at room temperature, it gave a median 0.8 of the measured value, and 0.65 to 1.1 for eight in ten. About a quarter of those were measured as diffusivities, which we multiplied by our own heat capacities. For 19 oxide and nitride films the median was 0.8 too, but that range was 0.5 to 1.6, and it predicted the changes between one laboratory's films no better than assuming none. In–Zn and In–Ga–Zn oxides read 0.45 to 0.75, and no oxide of Hf or Zr could be checked. Other temperatures are nearly unchecked, and the cold values can be much lower still, as Si₃N₄'s was at 100 K.", "cautions": ["Some of these results are doubtful; see the notes after them."], "at_300_k_w_per_m_k": 0.875, "along_x_y_and_z_at_300_k_w_per_m_k": [0.922, 0.841, 0.862], "by_temperature_w_per_m_k": {"100 K": 0.42, "150 K": 0.59, "200 K": 0.719, "250 K": 0.81, "300 K": 0.875, "400 K": 0.955, "500 K": 0.999, "600 K": 1.03}, "notes_on_the_results": {"cautions": ["In this cell, some interpolated modes away from Γ are imaginary, and are left out."]}}, "dielectric_response": {"method": "Perturbation theory in r²SCAN+rVV10 by our DFT code, on a shifted 2×2×2 mesh, with the ions' part from the harmonic modes at Γ. One soft mode can dominate that part in a cell.", "known_error": "These weren't themselves checked against measurements. In 356 oxide cells both constants were a median 2% above those of a method in VASP, whose static constant erred by about 25% against measured oxides. That one was 1.6 to 1.8 times too high for five of nine films with much La or Zr, and only 0.4 to 0.6 of the four highest measured constants, those of Nb₂O₅, SrTa₂O₆, LaLuO₃ and a bismuth borate.", "electronic_dielectric_constant": 4.55, "static_dielectric_constant": 25.0, "mean_born_charges_e": {"Hf": 5.05, "La": 4.36, "O": -2.56, "Zr": 5.05}}, "notes_on_the_results": {"remarks": ["1 of the 6 melts showed Bragg peaks at first, and ended amorphous only when cooled again, faster."]}, "run_times": ["r²SCAN+rVV10 relaxation, perturbation theory with a field and Allen–Feldman sums in our DFT code (100 atoms): 1,076 s on 16 vCPUs (AMD EPYC)."]}